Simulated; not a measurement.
{"property": "how strain changes a hop's barrier", "host": "diamond", "formula": "C", "defect": "an interstitial Ti", "symbol": "Ti_i", "method": "Plane-wave PAW DFT, in a supercell of 256 sites with one k-point away from Γ, Gaussian smearing of 0.01 eV and no symmetry, at 0 K and without vibrations, dispersion or spin–orbit coupling. The starts are the lowest form and the highest saddle of the lowest path for long-range travel that a search with elastic bands had found in r²SCAN, without strain and with an older build. r²SCAN relaxed the atoms to 0.005 eV/Å without strain, and to 0.01 at each strain of the series. The saddle, to twice those forces, came from a minimum-mode search that tested its curvature and order once but not its ends, and was mostly followed by relaxations across that mode and our own Newton steps along it. HSE06 and PBEsol each moved the atoms again, without strain. Each method has its own lattice and elastic constants, and its cutoff's middle is 450 eV in r²SCAN, 390 eV in HSE06 and 390 eV in PBEsol. Each relaxed cell was searched for lower electronic states. A strained one starts from the unstrained structure and magnetic order, so another form may come lower under strain. Dipoles come from the stress less the perfect supercell's, averaged over the defect's own symmetry.", "known_error": "This kind missed its check against measurements. The main methods missed five measured migration volumes, all small, by 93% of their mean size on average. Only one was in a host with a gap, germanium, where r²SCAN has the right sign but over twice the size. No saddle's anisotropy was checked. A migration volume can depend on the supercell's size, mostly in oxides and Ge. In r²SCAN a larger supercell changed 13 of 77 migration volumes by over 10% and 0.5 Å³, with a median of 19% among those. Ten of them were among the 32 in oxides, and two among the five in Ge.", "definitions": "Strain and stress are positive in tension. The conventional cell's a lies along x and its b in the plane of x and y, and tensors are listed as xx, yy, zz, yz, xz and xy. The elastic dipole is minus the formation energy's slope in the strain, with the atoms' chemical potentials fixed. The relaxation volume is that energy's slope in the pressure, where 1 Å³ is 6.24 meV/GPa. It's the crystal's change of volume at a fixed number of sites. An atom's listed neighbours are only its nearest, and may leave out bonds that are over about a tenth longer. The barrier is the saddle's energy over the lowest form's, which needn't lie beside it, and leaves out the defect's formation. The migration dipole is the saddle's less the mean over the lowest form's orientations, and a positive migration volume means that pressure raises the barrier. Under biaxial strain the crystal is a film on the named plane with a free face, and under uniaxial stress a bar along the named direction with free sides, both by linear elasticity. Slopes are for the printed orientation under each equivalent plane or direction. The series takes at each sign the one that lowers the energy most, as if the defect could turn, and does so for the form and the saddle separately, so it gives the easiest copy of this hop, which needn't be enough for long-range travel. The barrier's slopes hold only while a strain splits the lowest form's orientations by less than kT.", "notes": ["This charge needn't be the stable one at a given Fermi level."], "host_crystal": {"space_group": "Fd-3m", "a_b_c_Å": {"r²SCAN": [3.56, 3.56, 3.56], "HSE06": [3.545, 3.545, 3.545], "PBEsol": [3.554, 3.554, 3.554]}, "volume_per_atom_Å3": {"r²SCAN": 5.64, "HSE06": 5.57, "PBEsol": 5.61}, "bulk_modulus_GPa": {"r²SCAN": 451, "HSE06": 471, "PBEsol": 451}, "elastic_constants_in_r²SCAN_GPa": {"C11": 1113, "C12": 120, "C44": 588}, "band_gap_eV": {"r²SCAN": 4.36, "HSE06": 5.33, "PBEsol": 4.03}, "gap_under_pressure_meV_per_GPa": {"r²SCAN": 5.1, "HSE06": 5.3, "PBEsol": 5.0}}, "lowest_form": {"charge": 0, "net_spin_μB": 0, "structure_in_r²SCAN": {"point_group_within_0.04_Å": "3m", "in_words": "One Ti lies between the sites, with 10 C at 1.81 to 2.06 Å. One C has 1 C at 1.38 Å, 3 C at 1.56 Å and 1 Ti at 1.84 Å, and lies 0.45 Å from a site of C, which in the perfect crystal has 4 neighbours at a mean 1.54 Å. The host's other largest moves are C by 0.38 Å, C by 0.38 Å, C by 0.38 Å and C by 0.36 Å.", "nearest_atoms_Å": ["C 0.53 -0.53 -0.53", "Ti -0.53 0.53 0.53", "C 1.33 -1.33 -1.33", "C -0.40 0.40 -1.37", "C -0.40 -1.37 0.40", "C 1.37 0.40 0.40", "C -1.73 -0.10 1.73", "C 0.10 1.73 1.73", "C -1.73 1.73 -0.10", "C -0.72 0.72 2.58", "C -2.58 0.72 0.72", "C -0.72 2.58 0.72"]}, "Bader_charges_and_volumes_in_r²SCAN": "Ti +1.44 e and 6.0 Å³; C -0.21 e and 5.1 Å³", "elastic_dipole_eV": {"r²SCAN": [58.7, 58.7, 58.7, 37.2, -37.2, -37.2], "HSE06": [59.2, 59.2, 59.2, 37.2, -37.2, -37.2], "PBEsol": [56.7, 56.7, 56.7, 34.9, -34.9, -34.9]}, "relaxation_volume_Å3": {"r²SCAN": 20.8, "HSE06": 20.2, "PBEsol": 20.2}}, "saddle": {"charge": 0, "net_spin_μB": 0, "structure_in_r²SCAN": {"point_group_within_0.04_Å": "32", "in_words": "One Ti lies between the sites, with 6 C at 1.85 Å and 8 C at 2.25 to 2.35 Å. One C has 3 C at 1.41 to 1.54 Å and 1 Ti at 1.85 Å, and lies 0.45 Å from a site of C, which in the perfect crystal has 4 neighbours at a mean 1.54 Å. The host's other largest moves are C by 0.45 Å, C by 0.45 Å, C by 0.45 Å and C by 0.45 Å.", "nearest_atoms_Å": ["C 0.39 0.82 -0.19", "Ti -0.39 -0.82 0.19", "C 1.03 1.53 -1.22", "C 1.25 -0.05 0.57", "C -0.75 1.46 0.63", "C -2.02 -1.20 -0.58", "C -1.16 -0.44 -1.45", "C -0.01 -1.59 1.83", "C -0.76 -2.46 0.96", "C 0.91 -2.12 -1.11", "C -1.68 0.48 1.49", "C -0.82 -0.46 2.47", "C 1.89 -1.18 -0.25", "C -2.67 -0.38 0.55", "C -0.02 -1.26 -2.09", "C 0.05 -3.10 -0.17"]}, "Bader_charges_and_volumes_in_r²SCAN": "Ti +1.60 e and 6.0 Å³; C -0.24 e and 5.8 Å³", "elastic_dipole_eV": {"r²SCAN": [59.0, 59.0, 59.0, -25.3, 25.3, 25.3], "HSE06": [59.5, 59.5, 59.5, -25.5, 25.5, 25.5], "PBEsol": [56.8, 56.8, 56.8, -24.9, 24.9, 24.9]}, "relaxation_volume_Å3": {"r²SCAN": 21.0, "HSE06": 20.3, "PBEsol": 20.2}}, "hop": {"largest_moves_between_its_ends": "Ti by (-0.5, 0.5, 0.5) Å", "barrier_eV": {"r²SCAN": 1.53, "HSE06": 1.38, "PBEsol": 1.53}, "migration_dipole_eV": {"r²SCAN": [0.4, 0.4, 0.4, -25.3, 25.3, 25.3], "HSE06": [0.3, 0.3, 0.3, -25.5, 25.5, 25.5], "PBEsol": [0.1, 0.1, 0.1, -24.9, 24.9, 24.9]}, "migration_volume_Å3": {"r²SCAN": 0.1, "HSE06": 0.1, "PBEsol": 0.0}, "slopes_of_the_barrier": {"meV_per_%_of_biaxial_strain": {"(0 0 1), (0 1 0), (1 0 0)": {"r²SCAN": -6, "HSE06": -6, "PBEsol": -1}}, "meV_per_%_of_strain_under_uniaxial_stress": {"[1 1 0], [1 0 1], [0 1 -1]": {"r²SCAN": -259, "HSE06": -261, "PBEsol": -252}, "[1 -1 0], [1 0 -1], [0 1 1]": {"r²SCAN": 253, "HSE06": 255, "PBEsol": 251}}}, "classical_rates_with_an_assumed_prefactor_of_1e13_per_s": {"at_400_°C": {"log10_of_hops_per_s": {"r²SCAN": 1.6, "HSE06": 2.7, "PBEsol": 1.6}, "factor_at_1_GPa_of_pressure": {"r²SCAN": 0.99, "HSE06": 0.99, "PBEsol": 1.0}, "range_of_the_methods_in_decades": 1.1}, "at_1000_°C": {"log10_of_hops_per_s": {"r²SCAN": 7.0, "HSE06": 7.5, "PBEsol": 7.0}, "factor_at_1_GPa_of_pressure": {"r²SCAN": 0.99, "HSE06": 0.99, "PBEsol": 1.0}, "range_of_the_methods_in_decades": 0.6}}}, "agreement_of_the_methods": "Each of the defect's volumes and slopes has 3 methods. Of the 4 that aren't close to zero, they agree on every sign, and their range is a median 3% of the largest size.", "series_in_r²SCAN": {"hydrostatic_pressure": {"volume_change_%": [-1.5, 0.0, 1.5], "pressure_GPa": [6.97, 0.0, -6.56], "lowest_form": {"change_in_formation_energy_meV": [892, 0, -868], "mean_distance_from_Ti_to_its_7_nearest_C_Å": [1.851, 1.86, 1.869]}, "saddle": {"change_in_formation_energy_meV": [896, 0, -874], "mean_distance_from_Ti_to_its_6_nearest_C_Å": [1.84, 1.849, 1.858]}, "barrier_eV": [1.533, 1.528, 1.522]}, "biaxial_strain_on_(0 0 1)_unless_another_is_named": {"strain_%": [-2.0, -1.0, 0.0, 1.0, 2.0], "stress_GPa": [-26.07, -12.54, 0.0, 11.62, 22.38], "volume_change_per_unit_strain": 1.78, "lowest_form": {"change_in_formation_energy_meV": [2155, 1062, 0, -1032, -2037], "mean_distance_from_Ti_to_its_7_nearest_C_Å": [1.839, 1.85, 1.86, 1.871, 1.882]}, "saddle": {"change_in_formation_energy_meV": [2128, 1058, 0, -1048, -2088], "mean_distance_from_Ti_to_its_6_nearest_C_Å": [1.829, 1.839, 1.849, 1.859, 1.87]}, "barrier_eV": [1.501, 1.524, 1.528, 1.512, 1.477]}, "uniaxial_stress_along_[1 1 0]_unless_another_is_named": {"strain_%": [-1.0, 0.0, 1.0], "stress_GPa": [-12.3, 0.0, 11.54], "volume_change_per_unit_strain": 0.88, "lowest_form": {"direction": ["[1 1 0]", null, "[1 -1 0]"], "change_in_formation_energy_meV": [139, 0, -888], "mean_distance_from_Ti_to_its_7_nearest_C_Å": [1.857, 1.86, 1.867]}, "saddle": {"direction": ["[1 -1 0]", null, "[1 1 0]"], "change_in_formation_energy_meV": [258, 0, -778], "mean_distance_from_Ti_to_its_6_nearest_C_Å": [1.846, 1.849, 1.857]}, "barrier_eV": [1.647, 1.528, 1.639]}}, "run_times": ["r²SCAN relaxation and search for lower states of the perfect supercell, in the DFT code (256 atoms): 114 s on 8 vCPUs (AMD EPYC).", "r²SCAN relaxation and search for lower states, in the DFT code (257 atoms): 264 s on 8 vCPUs (AMD EPYC).", "r²SCAN relaxations and searches for lower states under strain of the perfect supercell, in the DFT code, 4 runs (256 atoms): 117 to 201 s each on 8 vCPUs (AMD EPYC).", "r²SCAN relaxations and searches for lower states under strain, in the DFT code (257 atoms): 2,109 s on 8 vCPUs (AMD EPYC).", "r²SCAN saddle search and search for lower states, in the DFT code (257 atoms): 670 s on 8 vCPUs (AMD EPYC).", "r²SCAN saddle searches and searches for lower states under strain, in the DFT code (257 atoms): 1,583 s on 8 vCPUs (AMD EPYC).", "HSE06 relaxation and search for lower states of the perfect supercell, in the DFT code (256 atoms): 571 s on 8 vCPUs (AMD EPYC).", "HSE06 relaxation and search for lower states, in the DFT code (257 atoms): 29 s on one H200.", "HSE06 saddle search and search for lower states, in the DFT code (257 atoms): 23 s on one H200.", "PBEsol relaxation and search for lower states of the perfect supercell, in the DFT code (256 atoms): 39 s on 8 vCPUs (AMD EPYC).", "PBEsol relaxation and search for lower states, in the DFT code (257 atoms): 81 s on 8 vCPUs (AMD EPYC).", "PBEsol saddle search and search for lower states, in the DFT code (257 atoms): 77 s on 8 vCPUs (AMD EPYC)."]}